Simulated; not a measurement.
{"formula": "Nd2Ir3Ge5", "space_group": "Ibam", "property": "orbital make-up of the electronic states", "method": {"name": "r²SCAN, with Löwdin's projections of the states", "program": "our DFT code", "known_error": "In our tests on 61 crystals, our DFT code and VASP agreed within 0.05 eV on a centre and 1 point on a share nine times in ten, but another choice of orbitals often changes a share by 10 to 60% of itself, and typically moves a centre by 0.1 eV, or by 0.3 for an early metal's d and 0.7 for a metal's p."}, "notes": ["Our DFT code projects the states on free atoms' orbitals, made orthogonal by Löwdin's method, and our own script averages over energy, so counts and shares are approximate.", "A shell's centre is the mean energy of the middle 80% of its filled states, over all its element's atoms, and its marks are the means around their 10% and 90% points. Its count includes its share of the bonds, so a formally empty shell has one too.", "Energies are from the Fermi level, and states are counted down to −12 eV, or −17 for Nd 5d, Ge 4s and Ge 4p. A shell may have gaps between its marks, so its centre is a mean and needn't be a level. Weight in a distant band can pull a mark far out, and the centre too.", "Densities of states are of both spins, and are converged to about 5%, except beside narrow peaks and in dips. Those at the Fermi level are averaged over about 0.1 eV, so beside a steep edge they take in its tail.", "The rest of the states lies in shells that aren't named, such as most elements' outer s, or in no orbital, as between the atoms. Most metals' empty p shells aren't projected on, so their neighbours' counts and shares take in part of that weight.", "The d shell of Nd is wide enough to take in part of the neighbours' states, so its weight in the filled states and at the Fermi level can be too high.", "These states are calculated without spin–orbit coupling, which would split Ir 5d.", "The remaining notes are on the crystal's structure and ground state.", "Nd is calculated as trivalent, with its 4f electrons held in the core, so their moment and levels are left out. Its PAW file is pslibrary's, regenerated with an added f projector that was set by agreement with VASP.", "The ground state's values with spin–orbit coupling are our DFT code's without it, plus the changes that VASP finds in r²SCAN, since our DFT code can't add it with our PAW files that hold 4f electrons in the core."], "values": {"filled_shells": {"Nd 5d": {"electrons_per_atom": 2.3, "centre_eV": -2.87, "lower_mark_eV": -8.4, "upper_mark_eV": -0.5}, "Ir 5d": {"electrons_per_atom": 8.1, "centre_eV": -3.2, "lower_mark_eV": -5.5, "upper_mark_eV": -1.3}, "Ge 4s": {"electrons_per_atom": 1.4, "centre_eV": -9.26, "lower_mark_eV": -11.7, "upper_mark_eV": -4.0}, "Ge 4p": {"electrons_per_atom": 2.7, "centre_eV": -3.86, "lower_mark_eV": -7.6, "upper_mark_eV": -0.9}}, "states_at_the_fermi_level_per_eV_per_atom": 0.35, "mean_states_per_eV_per_atom_in_ranges_from_the_fermi_level": {"−1.5 to 0 eV": 0.46, "−0.3 to 0 eV": 0.39, "0 to 0.3 eV": 0.4, "0 to 1.5 eV": 0.28}, "shares_at_the_fermi_level_percent": {"Ge 4p": 33, "Ir 5d": 31, "Nd 5d": 25, "Ge 4s": 4, "the rest": 7}, "states_at_the_fermi_level_per_eV_per_atom_of_its_element": {"Nd 5d": 0.43, "Ir 5d": 0.36, "Ge 4s": 0.03, "Ge 4p": 0.23}}, "structure": {"cell": {"a": 10.2, "b": 11.9, "c": 6.095}, "sites": [["Nd", "8j", 0.2289, 0.3678, 0], ["Ir", "4a", 0, 0, 0.25], ["Ir", "8j", 0.1102, 0.6409, 0], ["Ge", "4b", 0.5, 0, 0.25], ["Ge", "8g", 0, 0.2259, 0.25], ["Ge", "8j", 0.1588, 0.1006, 0]], "relaxed_in": "r²SCAN", "starting_structure": "a calculated one from the Materials Project"}, "ground_state": {"method": "r²SCAN", "program": "our DFT code", "energy_above_hull_meV_per_atom": 0, "magnetic_order_without_4f_moments": "none"}, "notes_on_the_results": {"notes": ["Within 1.5 eV of the Fermi level the density of states, per eV and atom and averaged over about 0.1 eV, is highest (0.59) at the lower end of that range. Within 1.5 eV of the Fermi level it is lowest (0.13) at +0.65 eV."]}, "run_times": {"this_property": ["Our DFT code, r²SCAN single point with density of states (20 atoms, 7×7×7 k-mesh, 13×13×13 k-mesh for the density of states): 2.6 min on 16 vCPUs (AMD EPYC)."]}}